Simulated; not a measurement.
{"material": "amorphous Mo₅₈Cu₂₃Zr₁₉", "nominal_atomic_percent": {"Cu": 23.0, "Mo": 58.0, "Zr": 19.0}, "how_its_cells_were_made": "The learned potential PET-MAD-S 1.6 cooled 6 melts of about 100 atoms (starting temperature 1900 to 2200 K) at 15 to 17 K/ps, with its pressure corrected to DFT's, to 45% of their starting temperature, and then to 300 K in a few ps. VASP, in r²SCAN at one k-point, without spin, then relaxed each glass's atoms and volume at 0 K. So fast a quench leaves more disorder than a real glass has, and the composition may really crystallise or unmix.", "cell": "Number 2 of 6. One cell's values scatter about the glass's.", "atoms_in_the_cell": {"Cu": 24, "Mo": 59, "Zr": 19}, "structure": {"method": "A learned potential's quench, relaxed in r²SCAN by VASP.", "cubic_cell_side_angstrom": 11.844, "positions_angstrom": {"Cu": [[8.64, 11.26, 6.89], [5.39, 0.18, 4.96], [7.41, 9.3, 1.55], [2.31, 11.19, 7.8], [4.13, 6.98, 7.09], [9.29, 8.74, 2.81], [5.56, 2.63, 4.49], [4.47, 2.4, 2.4], [3.92, 9.35, 8.15], [9.62, 10.23, 0.33], [1.5, 1.42, 8.95], [5.03, 11.45, 7.33], [3.26, 1.66, 4.56], [1.25, 0.95, 6.31], [9.6, 7.84, 0.11], [5.22, 4.15, 0.85], [8.17, 6.75, 1.59], [1.16, 2.84, 4.78], [3.1, 11.21, 5.58], [1.67, 6.5, 4.3], [7.61, 4.54, 0.57], [7.41, 10.31, 4.05], [5.97, 4.78, 10.45], [9.37, 2.57, 0.7]], "Mo": [[3.34, 4.28, 4.25], [2.18, 5.15, 6.51], [8.49, 7.4, 8.23], [3.6, 11.57, 3.01], [1.2, 6.21, 0.12], [9.56, 5.92, 6.53], [10.05, 10.53, 4.79], [11.53, 10.08, 2.64], [3.62, 6.39, 2.12], [6.51, 1.77, 6.74], [0.15, 6.43, 7.47], [8.25, 3.26, 10.25], [1.86, 10.79, 1.28], [2.7, 3.79, 0.92], [3.57, 5.69, 11.2], [7.67, 9.02, 10.68], [10.02, 4.88, 8.89], [1.04, 4.72, 2.63], [10.99, 6.53, 2.02], [1.56, 1.55, 11.47], [6.88, 11.25, 0.07], [6.71, 6.62, 6.02], [7.11, 9.41, 7.88], [10.52, 8.87, 7.16], [9.54, 10.0, 9.35], [8.3, 8.54, 5.57], [5.23, 4.5, 6.28], [4.17, 6.67, 4.63], [5.82, 2.67, 8.86], [9.17, 0.64, 10.87], [1.53, 7.87, 1.88], [10.8, 2.42, 3.08], [3.29, 8.52, 11.63], [6.13, 7.98, 3.38], [0.47, 10.27, 5.75], [1.79, 1.9, 2.29], [5.13, 9.96, 10.42], [10.99, 2.39, 10.25], [11.07, 7.13, 9.78], [6.42, 2.09, 11.46], [11.64, 11.54, 10.63], [9.45, 4.58, 2.47], [0.61, 9.38, 8.68], [0.79, 0.2, 3.84], [4.06, 0.51, 9.55], [6.08, 11.71, 2.41], [4.63, 9.47, 1.7], [2.29, 10.73, 10.36], [11.33, 0.68, 1.1], [8.12, 6.21, 10.4], [7.18, 4.73, 7.98], [11.8, 3.54, 0.71], [3.82, 2.96, 10.5], [10.54, 1.27, 5.39], [10.17, 5.19, 11.58], [8.74, 6.49, 4.06], [1.96, 8.28, 6.48], [3.93, 4.74, 8.55], [8.0, 0.93, 4.82]], "Zr": [[11.19, 4.71, 4.83], [4.1, 0.6, 0.44], [5.9, 7.18, 0.39], [0.05, 3.2, 7.37], [8.14, 3.77, 5.12], [2.5, 9.12, 3.92], [7.05, 0.1, 9.17], [11.27, 7.82, 4.58], [2.29, 7.33, 9.25], [7.29, 2.43, 2.39], [0.15, 8.99, 11.59], [5.21, 9.32, 5.64], [11.13, 0.03, 7.94], [5.64, 7.24, 9.12], [3.48, 2.21, 7.15], [9.0, 2.29, 7.7], [1.17, 4.36, 9.88], [6.2, 5.18, 3.17], [9.01, 11.78, 2.34]]}}, "density": {"method": "The volume that VASP's r²SCAN gave after the learned potential's quench.", "known_error": "Against 31 measured amorphous metals it was 3% high on average, and its root-mean-square error in a change was 9%.", "g_per_cm3": 8.91}, "resistivity": {"method": "Calculated by the Kubo–Greenwood formula, in r²SCAN without spin, by our plane-wave PAW DFT code, at 500 eV on a shifted 3×3×3 mesh. The formula's delta function is broadened to a half-width of 0.1 eV at 1/e of its height. The conductivity is averaged over the axes. The structure is VASP's relaxed one, with no thermal motion, so the temperature enters only by the Fermi function. Spin–orbit coupling, localisation beyond the cell, and a real sample's impurities, voids and surfaces are left out.", "known_error": "It narrowly missed our bar on 93 measured amorphous metals with under 40% of Mn, Fe and Co. It was about 10% low on average, and the root-mean-square error of the logarithm was 26% (32% among films), against 53% for one constant. By a split made afterwards, the 71 that are based on transition metals give 21% against 28%, with 83% of clearly different pairs in the right order, where our bar is 85%. All ten that measure over 300 µΩ cm came out at 0.4 to 0.7 of that. Only one of the 93 held nitrogen, and none was a boride or phosphide of an early transition metal.", "at_300_k_microohm_cm": 128.0, "at_other_broadenings_microohm_cm": {"0.05 eV": 129.0, "0.2 eV": 129.0, "0.4 eV": 125.0}, "notes_on_the_results": {"cautions": ["Among the checked alloys that were calculated at 100 to 200 µΩ cm, one constant did as well as this method (22%), so a small difference from another such alloy may not be real."]}}, "density_of_states": {"method": "Our sums over the same levels, in r²SCAN without spin, by our plane-wave PAW DFT code, each broadened by exp(−x²/s²) with s = 0.15 eV, and counting both spins.", "known_error": "It wasn't checked against measurements. A measured Sommerfeld coefficient is larger than the bare one, by the electrons' coupling to vibrations and spins.", "at_the_fermi_level_per_ev_and_atom": 0.77}, "run_times": ["r²SCAN ground state and Kubo–Greenwood sums in our DFT code (102 atoms): 369 s on 16 vCPUs (AMD EPYC)."]}